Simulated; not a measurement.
{"formula": "UCo2Zn20", "space_group": "Fd-3m", "property": "orbital make-up of the electronic states", "method": {"name": "r²SCAN, with Löwdin's projections of the states", "program": "our DFT code", "known_error": "In our tests on 61 crystals, our DFT code and VASP agreed within 0.05 eV on a centre and 1 point on a share nine times in ten, but another choice of orbitals often changes a share by 10 to 60% of itself, and typically moves a centre by 0.1 eV, or by 0.3 for an early metal's d and 0.7 for a metal's p."}, "notes": ["Our DFT code projects the states on free atoms' orbitals, made orthogonal by Löwdin's method, and our own script averages over energy, so counts and shares are approximate.", "A shell's centre is the mean energy of the middle 80% of its filled states, over all its element's atoms, and its marks are the means around their 10% and 90% points. Its count includes its share of the bonds, so a formally empty shell has one too.", "In our tests against measurement (in arXiv:1505.05245 and arXiv:2007.11150), r²SCAN put the d states of Zn and Cd 1.6 to 3.2 eV too high.", "Energies are from the Fermi level, and states are counted down to −12 eV, or −17 for U 6d and Zn 3d. A shell may have gaps between its marks, so its centre is a mean and needn't be a level. Weight in a distant band can pull a mark far out, and the centre too.", "In reality the 5f states of U are much changed by spin–orbit coupling and by correlation, which are left out, so their figures are only a rough guide.", "Densities of states are of both spins, and are converged to about 5%, except beside narrow peaks and in dips. Those at the Fermi level are averaged over about 0.1 eV, so beside a steep edge they take in its tail.", "The d shell of U is wide enough to take in part of the neighbours' states, so its weight in the filled states and at the Fermi level can be too high.", "The remaining notes are on the crystal's structure and ground state.", "r²SCAN puts the magnetic metals Cr, Fe and Co too low in energy beside many of their compounds, so one that has been made can seem unstable, most of all where that element is among its competing phases.", "A partly filled 5f shell has several states in r²SCAN, and a calculation can end in one that is up to 0.1 eV per atom above the lowest, with another gap and another ranking of the magnetic orders. In our tests, r²SCAN's volumes for metals with moments on uranium ran from 4% too small to 7% too large.", "DFT can miss strong correlation in the 5f bands of uranium, so the real states at the Fermi level may be quite different.", "r²SCAN can give a metal moments that are too large, or that the real one lacks, and can choose the wrong order."], "caution": "Some of these results are doubtful; see the notes after them.", "structure": {"origin_choice": 2, "cell": {"a": 13.881}, "sites": [["U", "8a", 0.125, 0.125, 0.125], ["Co", "16d", 0.5, 0.5, 0.5], ["Zn", "16c", 0, 0, 0], ["Zn", "48f", 0.4891, 0.125, 0.125], ["Zn", "96g", 0.0588, 0.0588, 0.3268]], "relaxed_in": "r²SCAN", "starting_structure": "a calculated one from the Materials Project"}, "values": {"filled_shells": {"U 6d": {"electrons_per_atom": 4.6, "centre_eV": -2.37, "lower_mark_eV": -6.9, "upper_mark_eV": -0.5}, "U 5f": {"electrons_per_atom": 2.9, "centre_eV": -0.52, "lower_mark_eV": -1.6, "upper_mark_eV": -0.2}, "Co 3d": {"electrons_per_atom": 8.3, "centre_eV": -1.7, "lower_mark_eV": -3.1, "upper_mark_eV": -0.8}, "Zn 3d": {"electrons_per_atom": 10.0, "centre_eV": -7.59, "lower_mark_eV": -8.3, "upper_mark_eV": -7.0}}, "states_at_the_fermi_level_per_eV_per_atom": 0.33, "mean_states_per_eV_per_atom_in_ranges_from_the_fermi_level": {"−1.5 to 0 eV": 0.5, "−0.3 to 0 eV": 0.36, "0 to 0.3 eV": 0.32, "0 to 1.5 eV": 0.38}, "shares_at_the_fermi_level_percent": {"U 5f": 23, "Co 3d": 19, "U 6d": 9, "Zn 3d": 2, "the rest": 48}, "states_at_the_fermi_level_per_eV_per_atom_of_its_element": {"U 6d": 0.68, "U 5f": 1.69, "Co 3d": 0.7, "Zn 3d": 0.006}}, "ground_state": {"method": "r²SCAN", "program": "our DFT code", "energy_above_hull_meV_per_atom": 11, "magnetic_order": "ferrimagnetic", "kind_of_order_is_decided_in_this_method": false}, "notes_on_the_results": {"notes": ["Within 1.5 eV of the Fermi level the density of states, per eV and atom and averaged over about 0.1 eV, is highest (0.86) at the lower end of that range. Within 1.5 eV of the Fermi level it is lowest (0.32) at +0.30 eV.", "The rest of the states lies in shells that aren't named, such as most elements' outer s, or in no orbital, as between the atoms. At the Fermi level it is so large that the named shells are a poor description. Most metals' empty p shells aren't projected on, so their neighbours' counts and shares take in part of that weight.", "The remaining notes are on the crystal's structure and ground state.", "The ground state's moments on uranium are the spins alone, without the orbital moments that spin–orbit coupling brings. The real moments on uranium, and their order, may be quite different, and in many such metals they vanish.", "The magnetic order is undecided, since an order that lay near or below parallel spins in rougher runs has no final run on this structure.", "A distortion to a lower symmetry shifts atoms by up to 0.03 Å, which is averaged out in the structure that is given."]}, "run_times": {"this_property": ["Our DFT code, r²SCAN single point with density of states (92 atoms, 48 k-points, 245-point k-mesh for the density of states, spin-polarised): 62 min on 16 vCPUs (Intel Xeon)."]}}